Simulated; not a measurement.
{"formula": "TaNb3Ru4", "space_group": "P4/mmm", "property": "optical response and colour of a metal", "method": {"name": "r²SCAN", "program": "dft", "known_error": "In our tests on 21 metals, its reflectance near 633 nm missed the measured one by 4 percentage points in the median, but by 19 to 28 in copper, TiN and AuAl₂, and in an earlier test by 38 in VN."}, "notes": ["The spectrum is that of independent particles, without local fields or spin–orbit coupling. The free electrons' damping isn't calculated, but taken as 0.1 eV. The transitions between bands are smeared by 0.1 eV, and their lifetimes, which would smooth peaks and dips, are left out.", "A reflectance is a flat surface's at normal incidence, and the colour is that of its mirror reflection in daylight. They and ε are means over polarisations. The film is free-standing and has that mean ε, and the sunlight is AM1.5G. The sphere is far smaller than the wavelength, and a value for a range is a mean over photon energy. The dip is the lowest clear local minimum from 390 to 750 nm, and its place is only rough.", "The lowest plasmon is taken as the first energy at which ε₁ rises through zero with an ε₂ under 2, or under 5 if that zero is sharp. The strongest peak of energy loss can lie far higher. Over 8 eV ε₁ often grazes zero, so the plasmon can be many eV wide, and another zero could have counted. Its energy hasn't been tested against measurement."], "structure": {"cell": {"a": 3.047, "c": 13.658}, "sites": [["Ta", "1a", 0, 0, 0], ["Nb", "1b", 0, 0, 0.5], ["Nb", "2g", 0, 0, 0.25], ["Ru", "2h", 0.5, 0.5, 0.1151], ["Ru", "2h", 0.5, 0.5, 0.3842]], "relaxed_in": "r²SCAN", "starting_structure": "a calculated one from the Alexandria database"}, "values": {"unscreened_plasma_energy_of_free_electrons_eV": 5.52, "least_unscreened_plasma_energy_over_polarisations_eV": 5.02, "polarisation_of_plasmon_and_onset": "across c", "lowest_plasmon_eV": 10.36, "interband_onset_eV": null, "reflectance_percent": {"450 nm": 60, "550 nm": 54, "633 nm": 54, "650 nm": 54}, "permittivity_at_633_nm": {"ε1": 6.8, "ε2": 26}, "dip_in_reflectance": {"wavelength_nm": 570, "reflectance_percent": 53}, "interband_ε2": {"0.5 eV": 32, "0.75 eV": 58, "1 eV": 45, "1.25 eV": 33, "1.5 eV": 29, "2 eV": 25, "3 eV": 30, "5 eV": 16}, "colour_CIELAB": {"L*": 79, "a*": 2, "b*": -5, "C*": 5}, "sunlight_absorbed_by_an_opaque_piece_percent": 39, "daylight_through_a_10_nm_film_percent": 16, "width_of_hyperbolic_range_eV": 0.0, "absorption_of_a_small_sphere_in_water_um2_per_um3": {"400 to 700 nm": 8.0, "700 to 1350 nm": 4.3}, "mean_interband_ε2_from_800_to_2500_nm": 41}, "ground_state": {"method": "r²SCAN", "program": "dft", "energy_above_hull_meV_per_atom": 61, "magnetic_order": "none"}, "notes_on_the_results": {"notes": ["The free electrons' plasma energy is 5.52 eV (5.8 across c and 5.0 along c). The plasmon is given for light polarised across c, where the crystal conducts best. That polarisation's ε₁ first rises through zero at 1.42 eV, but with an ε₂ of 33 that is too damped to count as a plasmon. The lowest zero that is sharp, or has little loss, is the plasmon at 10.36 eV.", "Up to 8 eV, the mean ε₂ of the transitions between bands has local peaks of 59 at 0.8 eV and 33 at 2.7 eV. For light polarised across c, the ε₂ of the transitions between bands is already over 1 at 0.3 eV, the lowest energy that is looked at, so no onset is given. A clear window, in which it stays under 1 just above the plasmon, is looked for only where the plasmon lies under 5 eV.", "At 633 nm, depending on the polarisation, it reflects 56% across c and 49% along c, a contrast of 7 points.", "The absorption of a small sphere of it in water has no strong, clear peak between 0.5 and 5 eV, but rises to 31 μm² per μm³ by 5 eV. The sphere's plasmon needs ε₁ near −3.5 and a small ε₂.", "From 2.72 eV to 3.38 eV, ε₁ is negative for one polarisation and positive for another, and that is the widest of several such stretches. But to count as hyperbolic it has to be larger in size than ε₂ in both, and no such range is 0.05 eV wide. Within that stretch it comes nearest at 3.10 eV, where ε is −3.7 + 27i across c and 4.4 + 32i along c."]}, "run_times": {"this_property": ["r²SCAN single point with independent-particle optics (8 atoms, 484 k-points, 242-point k-mesh for the optics, 139 bands, k·p interpolation between the k-points): 94 s on 4 vCPUs (Intel Xeon)."]}}